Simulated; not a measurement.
{"material": "amorphous Zn₀.₆Y₀.₄O₀.₇₃N₀.₃₁ on InGaSb₂", "family": "amorphous insulators on silicon, germanium and other cubic channels", "design": {"channel": "InGaSb2", "host": "Zn", "guest": "Y", "share": 0.4, "nitrogen": 0.3}, "what": "one cell of amorphous Zn₀.₆Y₀.₄O₀.₇₃N₀.₃₁", "formula": "Y24Zn36N18O45", "method": "Quenched from the melt with the learned potential PET-MAD, which also gave the vibrations, and relaxed with its cell in r²SCAN (our DFT code). The gap with vibrations is from one snapshot, so its difference from the gap at rest is noisy. A gap is at Γ. It passes over one filled level for every 20 anions, and up to as many empty ones that are spread over fewer than ten atoms. The optical permittivity is from r²SCAN in VASP.", "check_against_measurements": {"summary": "This method failed its check, against internal photoemission from one group on 12 channels and photoemission from seven groups on silicon. Between channels, a change in the insulator's conduction edge over the channel's valence edge was 0.68 eV off (root mean square), where 0.5 was allowed and predicting no change gives 0.70. A change of insulator was 0.69 eV off for electrons, against 0.64, and 0.87 for holes, against 0.92. Without silica, both were about twice as far off as predicting no change. Against internal photoemission, the conduction edges of insulators other than silica lay 0.5 eV too low on silicon, on average, and 0.5 eV too high on germanium. Barriers for holes were 0.7 eV too high on average, and Al₂O₃'s and HfO₂'s on silicon 0.9 to 2.3 eV too high. Nine of the alloy channels weren't compared, SiGe among them. The channel's gap, which the barrier for electrons subtracts, is unchecked, as are the density, the permittivity and the bonds.", "properties": {}}, "caveats": ["By our own rule, a cell is partly crystallised if its cations' strongest Bragg peak is over half a perfect crystal's. Glassy ones have 0.15 to 0.4 of it, and some lie between.", "The hybrid's gaps of these glasses can miss those of real films by about 2 eV either way. Silica's is 9.9 eV against a measured 8.9 (Afanas'ev and Stesmans, 2000)."], "quench_ps": 14.7, "partly_crystallised": false, "density_g_cm3": 5.168, "optical_permittivity_zz": 4.59, "gap_ev": {"r2scan": 1.974, "hse06": 2.853, "dielectric_dependent_pbe0": 3.321, "dielectric_dependent_pbe0_with_vibrations": 3.162}, "cations": {"Y": {"anions_around": 5.75, "median_bond_angstrom": 2.289}, "Zn": {"anions_around": 3.5, "median_bond_angstrom": 1.983}}, "largest_force_left_ev_angstrom": 0.029, "structure_from_learned_potential": {"lattice_angstrom": [[12.076, 0.0, 0.0], [0.0, 12.076, 0.0], [0.0, 0.0, 12.076]], "sites_fractional": [["O", 0.7726, 0.2138, 0.3184], ["Zn", 0.1831, 0.9818, 0.7136], ["N", 0.1885, 0.2942, 0.751], ["O", 0.6739, 0.4067, 0.6619], ["Y", 0.2419, 0.5064, 0.4064], ["O", 0.3153, 0.6177, 0.0324], ["Y", 0.857, 0.5864, 0.5508], ["O", 0.8347, 0.9562, 0.8478], ["Y", 0.1216, 0.1968, 0.8891], ["O", 0.8199, 0.6698, 0.8686], ["O", 0.5255, 0.8398, 0.5623], ["O", 0.9239, 0.4823, 0.7007], ["Zn", 0.4624, 0.3825, 0.7862], ["N", 0.365, 0.5054, 0.8209], ["Y", 0.7083, 0.1168, 0.1717], ["N", 0.5784, 0.077, 0.4595], ["Y", 0.1056, 0.82, 0.1253], ["Y", 0.3114, 0.9564, 0.9791], ["Y", 0.039, 0.3331, 0.6462], ["Y", 0.7692, 0.7968, 0.7553], ["Zn", 0.382, 0.5627, 0.679], ["Zn", 0.6467, 0.6808, 0.3894], ["Zn", 0.1136, 0.7173, 0.3484], ["Zn", 0.4534, 0.4128, 0.2185], ["Zn", 0.6042, 0.3287, 0.0196], ["Y", 0.4497, 0.1942, 0.3575], ["Zn", 0.0167, 0.4518, 0.417], ["O", 0.9083, 0.7603, 0.5933], ["Y", 0.386, 0.7398, 0.4992], ["O", 0.0513, 0.6334, 0.1228], ["N", 0.4687, 0.2405, 0.7297], ["Zn", 0.499, 0.0074, 0.12], ["O", 0.2837, 0.1339, 0.9424], ["N", 0.7468, 0.8071, 0.3797], ["Zn", 0.9937, 0.4907, 0.8448], ["O", 0.9534, 0.252, 0.8284], ["Zn", 0.8277, 0.2507, 0.9209], ["Y", 0.4711, 0.5318, 0.9746], ["O", 0.2351, 0.7577, 0.2482], ["O", 0.4319, 0.8584, 0.0982], ["Zn", 0.2371, 0.4083, 0.8547], ["O", 0.2005, 0.3364, 0.0145], ["Zn", 0.8516, 0.9443, 0.0095], ["Zn", 0.8258, 0.8816, 0.5084], ["N", 0.9854, 0.6235, 0.3991], ["O", 0.1286, 0.5325, 0.9043], ["O", 0.717, 0.6332, 0.6675], ["N", 0.2174, 0.9913, 0.1454], ["O", 0.699, 0.5444, 0.4477], ["O", 0.2969, 0.2503, 0.2584], ["O", 0.2141, 0.677, 0.4756], ["Y", 0.7345, 0.3975, 0.3326], ["Zn", 0.047, 0.0622, 0.4984], ["O", 0.856, 0.9995, 0.175], ["Zn", 0.14, 0.0828, 0.2347], ["O", 0.0733, 0.0269, 0.8234], ["O", 0.7321, 0.1752, 0.8157], ["Zn", 0.9514, 0.0001, 0.3028], ["N", 0.054, 0.1498, 0.3416], ["Zn", 0.2914, 0.9185, 0.2631], ["N", 0.8823, 0.3775, 0.4597], ["Zn", 0.276, 0.0236, 0.5013], ["Y", 0.2336, 0.6744, 0.8592], ["Zn", 0.8922, 0.7443, 0.3547], ["O", 0.3375, 0.7225, 0.6923], ["Zn", 0.4966, 0.4516, 0.4435], ["Zn", 0.6242, 0.9836, 0.5895], ["Y", 0.7546, 0.5103, 0.806], ["O", 0.8758, 0.4739, 0.9521], ["O", 0.4972, 0.7225, 0.3458], ["N", 0.8125, 0.5132, 0.1977], ["O", 0.3677, 0.9192, 0.3965], ["N", 0.3405, 0.1661, 0.517], ["O", 0.0979, 0.7601, 0.7659], ["O", 0.6166, 0.9468, 0.2202], ["Zn", 0.6323, 0.2467, 0.7102], ["O", 0.5041, 0.1476, 0.1872], ["Y", 0.1863, 0.5002, 0.1034], ["Y", 0.6451, 0.0239, 0.8629], ["Y", 0.8943, 0.6587, 0.0258], ["Zn", 0.1435, 0.2878, 0.2953], ["O", 0.6938, 0.9857, 0.0303], ["N", 0.1488, 0.9468, 0.56], ["O", 0.5304, 0.0257, 0.7132], ["Y", 0.3456, 0.2295, 0.0841], ["Zn", 0.2888, 0.2441, 0.6428], ["O", 0.9667, 0.831, 0.0057], ["Y", 0.0904, 0.771, 0.5927], ["O", 0.1402, 0.4165, 0.5204], ["N", 0.1069, 0.443, 0.2763], ["Y", 0.6069, 0.8171, 0.0304], ["O", 0.1969, 0.8179, 0.9644], ["O", 0.6076, 0.445, 0.8885], ["O", 0.0112, 0.8445, 0.2915], ["Y", 0.3942, 0.6916, 0.1883], ["Zn", 0.8154, 0.4022, 0.0847], ["O", 0.9969, 0.1694, 0.6038], ["Y", 0.5557, 0.9069, 0.381], ["O", 0.3213, 0.9625, 0.7916], ["N", 0.544, 0.3581, 0.3384], ["Zn", 0.7371, 0.1187, 0.4532], ["O", 0.4837, 0.0437, 0.9578], ["Zn", 0.9718, 0.546, 0.2421], ["Zn", 0.764, 0.872, 0.2277], ["Zn", 0.0505, 0.8738, 0.872], ["Zn", 0.4798, 0.136, 0.5937], ["Zn", 0.926, 0.2359, 0.3854], ["Zn", 0.605, 0.5465, 0.5958], ["O", 0.762, 0.7522, 0.1132], ["Y", 0.4623, 0.8568, 0.7349], ["N", 0.4604, 0.3738, 0.0649], ["N", 0.7445, 0.2647, 0.0544], ["Zn", 0.4073, 0.1213, 0.8258], ["Y", 0.8765, 0.0939, 0.7209], ["O", 0.8808, 0.0217, 0.4462], ["O", 0.3366, 0.5234, 0.2476], ["O", 0.5558, 0.6432, 0.0985], ["Zn", 0.7869, 0.337, 0.5757], ["O", 0.7516, 0.1873, 0.6015], ["N", 0.6042, 0.8294, 0.8484], ["N", 0.4457, 0.5576, 0.5373], ["O", 0.7661, 0.9483, 0.643], ["Zn", 0.6933, 0.6073, 0.161]]}, "structure_after_r2scan": {"lattice_angstrom": [[11.766, 0.019, 0.076], [0.019, 12.101, 0.107], [0.076, 0.107, 12.322]], "sites_fractional": [["O", 0.7719, 0.2139, 0.3195], ["Zn", 0.1741, 0.0105, 0.7147], ["N", 0.1906, 0.2979, 0.7487], ["O", 0.6738, 0.4064, 0.6707], ["Y", 0.2076, 0.5338, 0.3841], ["O", 0.3133, 0.6142, 0.0349], ["Y", 0.8741, 0.5884, 0.5543], ["O", 0.8164, 0.9479, 0.8492], ["Y", 0.1187, 0.205, 0.8906], ["O", 0.7577, 0.682, 0.8955], ["O", 0.5266, 0.8379, 0.564], ["O", 0.9278, 0.4816, 0.6995], ["Zn", 0.4729, 0.3896, 0.7836], ["N", 0.3666, 0.5126, 0.8198], ["Y", 0.715, 0.1228, 0.1781], ["N", 0.579, 0.0742, 0.4642], ["Y", 0.1083, 0.8185, 0.1267], ["Y", 0.3219, 0.9537, 0.9829], ["Y", 0.0448, 0.336, 0.6358], ["Y", 0.7454, 0.7981, 0.7565], ["Zn", 0.3765, 0.571, 0.6784], ["Zn", 0.653, 0.6778, 0.3899], ["Zn", 0.1106, 0.7493, 0.3639], ["Zn", 0.4532, 0.4105, 0.2209], ["Zn", 0.6022, 0.3238, 0.0228], ["Y", 0.4499, 0.1875, 0.3561], ["Zn", 0.0041, 0.4389, 0.4], ["O", 0.9358, 0.7559, 0.5754], ["Y", 0.3901, 0.7387, 0.4929], ["O", 0.0508, 0.6344, 0.1137], ["N", 0.4629, 0.2452, 0.7285], ["Zn", 0.5237, 0.9943, 0.1191], ["O", 0.2689, 0.1266, 0.9484], ["N", 0.7539, 0.8047, 0.379], ["Zn", 0.9936, 0.4487, 0.8524], ["O", 0.956, 0.2877, 0.8382], ["Zn", 0.8218, 0.2514, 0.9164], ["Y", 0.4685, 0.5254, 0.9759], ["O", 0.2392, 0.7533, 0.253], ["O", 0.4513, 0.8511, 0.0898], ["Zn", 0.2408, 0.4092, 0.8514], ["O", 0.2018, 0.333, 0.0067], ["Zn", 0.8455, 0.9455, 0.0089], ["Zn", 0.8421, 0.8752, 0.5012], ["N", 0.9984, 0.6146, 0.3815], ["O", 0.1212, 0.5264, 0.9072], ["O", 0.7285, 0.6349, 0.6685], ["N", 0.2258, 0.9814, 0.1456], ["O", 0.7106, 0.5454, 0.4539], ["O", 0.2894, 0.2188, 0.2498], ["O", 0.2089, 0.6956, 0.4794], ["Y", 0.7307, 0.3963, 0.3432], ["Zn", 0.0482, 0.0654, 0.4981], ["O", 0.8616, 0.0027, 0.1656], ["Zn", 0.1658, 0.0865, 0.2374], ["O", 0.0532, 0.0375, 0.8219], ["O", 0.7367, 0.1676, 0.8147], ["Zn", 0.9574, 0.0089, 0.2953], ["N", 0.06, 0.1433, 0.3409], ["Zn", 0.2967, 0.913, 0.2664], ["N", 0.8813, 0.3634, 0.4651], ["Zn", 0.2804, 0.0274, 0.5018], ["Y", 0.2267, 0.67, 0.8673], ["Zn", 0.8942, 0.7313, 0.3477], ["O", 0.3123, 0.7297, 0.6887], ["Zn", 0.4794, 0.4524, 0.4497], ["Zn", 0.6298, 0.9808, 0.5913], ["Y", 0.7529, 0.5139, 0.808], ["O", 0.8693, 0.4887, 0.9521], ["O", 0.5021, 0.7241, 0.3428], ["N", 0.809, 0.499, 0.2045], ["O", 0.3701, 0.9211, 0.3987], ["N", 0.3413, 0.1727, 0.5151], ["O", 0.0795, 0.7533, 0.7879], ["O", 0.6334, 0.9625, 0.2373], ["Zn", 0.6305, 0.2401, 0.7118], ["O", 0.5115, 0.1412, 0.1872], ["Y", 0.1814, 0.491, 0.0929], ["Y", 0.6293, 0.0269, 0.8694], ["Y", 0.8996, 0.6664, 0.0095], ["Zn", 0.142, 0.2855, 0.2896], ["O", 0.6776, 0.9644, 0.0313], ["N", 0.1512, 0.9551, 0.5701], ["O", 0.5338, 0.0302, 0.7099], ["Y", 0.3586, 0.2113, 0.0803], ["Zn", 0.2981, 0.25, 0.6434], ["O", 0.9681, 0.8382, 0.0055], ["Y", 0.1156, 0.7786, 0.6179], ["O", 0.1374, 0.4238, 0.505], ["N", 0.0979, 0.4335, 0.2599], ["Y", 0.6207, 0.7893, 0.0081], ["O", 0.2022, 0.8205, 0.9652], ["O", 0.6058, 0.436, 0.8873], ["O", 0.0109, 0.851, 0.2875], ["Y", 0.3992, 0.6881, 0.186], ["Zn", 0.8123, 0.4035, 0.0827], ["O", 0.9996, 0.1669, 0.6118], ["Y", 0.565, 0.907, 0.3852], ["O", 0.3143, 0.9817, 0.7936], ["N", 0.5341, 0.3583, 0.348], ["Zn", 0.7383, 0.1185, 0.4553], ["O", 0.4786, 0.0784, 0.9676], ["Zn", 0.9685, 0.5489, 0.232], ["Zn", 0.7698, 0.87, 0.2252], ["Zn", 0.0566, 0.8832, 0.8756], ["Zn", 0.4832, 0.138, 0.5912], ["Zn", 0.9276, 0.2266, 0.3891], ["Zn", 0.6132, 0.5456, 0.5943], ["O", 0.7722, 0.7453, 0.1208], ["Y", 0.4428, 0.8693, 0.7237], ["N", 0.4564, 0.371, 0.0712], ["N", 0.7474, 0.2625, 0.052], ["Zn", 0.391, 0.1341, 0.8273], ["Y", 0.8725, 0.0782, 0.7161], ["O", 0.8838, 0.0236, 0.4415], ["O", 0.3389, 0.5249, 0.2554], ["O", 0.5585, 0.6301, 0.0951], ["Zn", 0.7875, 0.3355, 0.5855], ["O", 0.749, 0.183, 0.6035], ["N", 0.5771, 0.838, 0.8397], ["N", 0.4544, 0.5653, 0.5439], ["O", 0.7777, 0.9369, 0.6355], ["Zn", 0.6987, 0.6025, 0.1632]]}, "run_times": ["r²SCAN and HSE06 on the channel's crystal in our DFT code (8 atoms): 296 s on 16 vCPUs (Intel Xeon).", "melt, quench and vibrations of the glass with PET-MAD, 6 runs (123 atoms): 1,977 to 2,168 s each on 4 vCPUs (AMD EPYC).", "r²SCAN relaxation of the glass in our DFT code, 6 runs (123 atoms): 264 to 747 s each on 16 vCPUs (AMD EPYC, Intel Xeon).", "levels of the glass in our DFT code, once with HSE06 and twice with dielectric-dependent PBE0, 6 runs (123 atoms): 520 to 1,004 s each on 16 vCPUs (AMD EPYC, Intel Xeon).", "melt and quench of the insulator on the channel with PET-MAD, 10 runs (303 atoms): 586 to 1,377 s each on 16 vCPUs (AMD EPYC, Intel Xeon).", "r²SCAN relaxation of the stack in our DFT code, 10 runs (303 atoms): 472 to 1,339 s each on 16 vCPUs (AMD EPYC, Intel Xeon)."]}